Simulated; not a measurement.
{"formula": "C12H8CuN4O2", "space_group": "P2_1", "property": "relaxed structure and formation energy", "method": {"name": "r²SCAN+rVV10", "program": "dft", "known_error": "On molecular and organic crystals with hydrogen in our tests, none with a Hubbard U, it put 14 formation energies 0.1 eV per atom below their measured enthalpies, and made volumes 5% too small, on average. Its competing phases and elements may have used any of our builds. Put on one zero, their energies agreed within 0.13 meV per atom in nine of ten, but about one magnetic run in fifty ended in another state."}, "notes": ["The hull is built from a list of measured and predicted phases of these elements, in the same method. Most of those were relaxed by a learned potential and then loosely by DFT, which in a few left the potential's cell as it was.", "In our tests the cohesive energies of 22 transition metals missed by 0.4 eV per atom on average, and a compound carries its elements' errors in proportion.", "The formation energy leaves out zero-point energy, which matters with so much hydrogen.", "An organic compound can lie far above the hull and still keep, since its bonds change only over high barriers.", "The groups are judged by their atoms' distances, and leave out bonds to metals.", "A label such as C1 counts that element's sites, in the structure's order.", "The formation energy is relative to fcc Cu, graphite, O₂ molecules, N₂ molecules and H₂ molecules.", "Our list of phases has no other structure of this formula, so none was compared.", "r²SCAN makes azides too stable beside N₂. In our tests without dispersion, 11 metal azides all came out below their measured formation enthalpies (Gray and Waddington, 1956, Proc. R. Soc. Lond. A 235, 106), by 0.5 to 1.1 eV for each N₃ group. So an azide can seem stable though the real one would release energy by giving off N₂.", "r²SCAN binds monovalent Cu in oxides too weakly against divalent Cu and the metal, by about 0.1 eV for each Cu atom in our test against measurement. So it makes Cu₂O unstable against CuO and Cu, though the real one is stable.", "Without a U, the gap in r²SCAN+rVV10 of a compound with moments on an open d shell can be several times too narrow.", "r²SCAN+rVV10 can choose the wrong magnetic order, or give one to a crystal that really has none."], "caution": "Some of these results are doubtful; see the notes after them.", "structure": {"cell": {"a": 8.358, "b": 6.27, "c": 11.516, "beta": 109.5}, "sites": [["Cu", "2a", 0.0126, -0.004, 0.0105], ["C", "2a", 0.1295, 0.2279, 0.8386], ["C", "2a", 0.1264, 0.0689, 0.6387], ["C", "2a", 0.1582, 0.081, 0.5281], ["C", "2a", 0.1721, 0.2364, 0.7229], ["C", "2a", 0.1688, 0.1762, 0.2772], ["C", "2a", 0.2399, 0.2595, 0.5007], ["C", "2a", 0.2533, 0.4153, 0.6964], ["C", "2a", 0.2765, 0.2719, 0.3843], ["C", "2a", 0.2878, 0.4253, 0.587], ["C", "2a", 0.3381, 0.2721, 0.1645], ["C", "2a", 0.4189, 0.3783, 0.3754], ["C", "2a", 0.4499, 0.3784, 0.2645], ["O", "2a", 0.1029, 0.047, 0.8763], ["O", "2a", 0.1222, 0.4053, 0.8886], ["N", "2a", 0.1531, 0.7319, 0.0542], ["N", "2a", 0.1982, 0.1757, 0.1703], ["N", "2a", 0.2894, 0.7326, 0.0388], ["N", "2a", 0.4207, 0.7326, 0.0283], ["H", "2a", 0.0664, 0.9292, 0.6611], ["H", "2a", 0.0519, 0.0996, 0.2759], ["H", "2a", 0.1224, 0.9485, 0.464], ["H", "2a", 0.2891, 0.5447, 0.7625], ["H", "2a", 0.3495, 0.5657, 0.5671], ["H", "2a", 0.3604, 0.2656, 0.0771], ["H", "2a", 0.4403, 0.9579, 0.7452], ["H", "2a", 0.5069, 0.4557, 0.4556]], "relaxed_in": "r²SCAN+rVV10", "before_relaxation": {"source": "a measured one from the Crystallography Open Database", "space_group": "P2_1", "cell": {"a": 8.522, "b": 6.475, "c": 11.508, "beta": 108.67}, "sites": [["Cu", "2a", 0.012, 0, 0.01], ["C", "2a", 0.1231, 0.2355, 0.8357], ["C", "2a", 0.1283, 0.0793, 0.6377], ["C", "2a", 0.1621, 0.088, 0.5289], ["C", "2a", 0.1691, 0.2407, 0.7205], ["C", "2a", 0.1755, 0.178, 0.2772], ["C", "2a", 0.2411, 0.259, 0.4999], ["C", "2a", 0.2472, 0.4112, 0.6929], ["C", "2a", 0.2794, 0.2689, 0.3827], ["C", "2a", 0.2851, 0.4189, 0.5842], ["C", "2a", 0.3396, 0.2684, 0.1635], ["C", "2a", 0.4167, 0.3691, 0.372], ["C", "2a", 0.4474, 0.3695, 0.2608], ["O", "2a", 0.0969, 0.0607, 0.874], ["O", "2a", 0.1139, 0.4056, 0.8841], ["N", "2a", 0.1419, 0.7397, 0.0395], ["N", "2a", 0.2028, 0.1754, 0.1692], ["N", "2a", 0.2764, 0.7378, 0.0248], ["N", "2a", 0.4045, 0.7407, 0.0149], ["H", "2a", 0.0771, 0.9627, 0.6561], ["H", "2a", 0.0799, 0.1142, 0.2818], ["H", "2a", 0.1318, 0.9784, 0.474], ["H", "2a", 0.2747, 0.5217, 0.7472], ["H", "2a", 0.3408, 0.533, 0.5678], ["H", "2a", 0.3629, 0.2643, 0.0899], ["H", "2a", 0.4605, 0.9371, 0.7475], ["H", "2a", 0.4888, 0.4365, 0.4395]]}}, "values": {"formation_energy_eV_per_atom": -0.051, "energy_above_hull_meV_per_atom": 289, "cohesive_energy_eV_per_atom": 5.24, "band_gap_eV": 1.29, "gap_is_direct": true, "least_direct_gap_eV": 1.29, "density_g_per_cm3": 1.77, "volume_Å3_per_atom": 10.54, "magnetic_order": "ferromagnetic", "kind_of_order_is_decided_in_this_method": false, "net_moment_μB_per_formula_unit": 1.0, "covalent_groups_of_non_metals_per_formula_unit": {"C12H8NO2": 1, "N3": 1}, "dimensions_of_bonding": 2, "is_polar": true, "nearest_neighbours_Å": {"C–H": 1.08, "N–N": 1.14, "C–O": 1.26, "C–N": 1.33, "C–C": 1.38, "Cu–O": 1.95}, "neighbours": {"Cu": "2 O at 1.95 and 1.96 Å and 3 N (1 at 1.99, 1 at 2.00 and 1 at 2.27 Å) [CuO₂N₃ square pyramid; 2 more N at 2.77 to 2.82 Å]", "C1": "2 O at 1.26 Å (126° apart) and 1 C at 1.49 Å", "C2, C3, C7, C9, C11 and C12": "1 H at 1.08 to 1.09 Å and 2 C at 1.38 to 1.40 Å (C–C–C 119 to 121°)", "C4, C6 and C8": "3 C at 1.39 to 1.49 Å", "C5 and C10": "1 H at 1.08 Å, 1 N at 1.33 to 1.34 Å and 1 C at 1.39 to 1.40 Å (N–C–C 122 to 124°)", "O1 and O2": "1 C at 1.26 Å and 1 Cu at 1.95 to 1.96 Å (C–O–Cu 125 to 131°)", "N1": "1 N at 1.21 Å and 2 Cu at 1.99 and 2.00 Å", "N2": "2 C at 1.33 and 1.34 Å (119° apart) and 1 Cu at 2.27 Å", "N3": "2 N at 1.14 and 1.21 Å (178° apart)", "N4": "1 N at 1.14 Å", "H1, H2, H3, H4, H5, H6, H7 and H8": "1 C at 1.08 to 1.09 Å"}, "shortest_distances_of_other_pairs_Å": {"Cu–Cu": 3.15}, "lowest_mixture_of_other_formulas": [{"formula": "NH4CH2O2N", "space_group": "Ibam", "share_of_atoms": 0.407, "formation_energy_eV_per_atom": -0.731, "structure_is_from": "the Materials Project"}, {"formula": "C", "share_of_atoms": 0.37}, {"formula": "C3H6N6", "space_group": "P2_1/c", "share_of_atoms": 0.185, "formation_energy_eV_per_atom": -0.23}, {"formula": "Cu", "share_of_atoms": 0.037}], "energy_above_that_mixture_meV_per_atom": 289}, "measured": ["Measured at an unlisted temperature: a = 8.522 Å, b = 6.475 Å, c = 11.508 Å and β = 108.67° (Inorganic Chemistry, 2011; COD 4325822). The relaxed volume is 5.4% smaller. In the measured cell, the relaxed fractional coordinates put every atom but H within 0.18 Å of its measured place, and every H within 0.25 Å. A measured place of H is often rough, above all where it was found with X-rays, which hardly see H and put it too near the atom that it is bonded to."], "notes_on_the_results": {"notes": ["DFT reaches this structure both by itself and after a learned potential has taken the relaxation's first steps. No distortion of lower symmetry was looked for, except any that an order of spins or orbitals brings, so the crystal may be unstable against one.", "Another state ties with parallel spins, which are shown by convention.", "Its volume ends 5% smaller than in the measured structure from which it began. The calculation leaves out thermal and zero-point expansion.", "Through its 2 O and 3 N, Cu shares corners with 2 Cu (Cu–N–Cu 104°). That count leaves out C.", "The strongest bonds, judged by their lengths, form layers, and the shortest contact between those is N–H at 2.52 Å. Between atoms other than H it is C–N at 3.47 Å.", "The magnetic order is undecided, since the lowest states are too close to rank with confidence.", "The gap depends on the order: in r²SCAN+rVV10 and on the same k-points, another state, with opposed spins and no net moment, has a gap that is 0.09 eV wider.", "The band gap is direct, at Γ. Both edges of the gap belong to the minority spin. The conduction bands are as low at the zone-boundary point k = (0, 0, 0.5), to within 0.01 eV. Here k is in the reciprocal axes of the conventional cell."]}, "run_times": {"relaxation_and_ground_state": ["The learned potential PET-MAD, first guess at the structure, which DFT may not use (54 atoms): 31 s on 4 vCPUs (AMD EPYC).", "r²SCAN+rVV10 single point, 21 runs: from 10 s (54 atoms, 12 k-points, light settings) to 37 s (108 atoms, 9 k-points, spin-polarised, light settings) on 16 vCPUs, summing to 6.4 min.", "r²SCAN+rVV10 relaxation, 4 runs (spin-polarised): from 40 s (54 atoms, 12 k-points, 10 steps) to 97 s (108 atoms, 36 k-points, 2 steps) on 16 vCPUs (AMD EPYC), summing to 4.8 min.", "r²SCAN+rVV10 single point with band energies, 2 runs (54 atoms, 72 k-points, spin-polarised): 72 s (bands at 20 k-points) and 2.0 min (bands at 58 k-points) on 16 vCPUs (AMD EPYC).", "Together these used 3.9 vCPU-hours."]}}